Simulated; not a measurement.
{"property": "binding energies and charge levels of a defect pair", "host": "zinc-blende ZnSe", "formula": "ZnSe", "space_group": "F-43m", "defect": "Li on a site of Zn next to an interstitial H", "symbol": "Li_Zn–H_i", "method": "The defects' values and the gaps are calculated by DFT, and not measured. The main ones are the hybrid HSE06's, with r²SCAN's beside them where those were obtained. The program is the DFT code (and for some runs version 0.2.0), a plane-wave PAW code, at 420 eV, with one mean-value k-point in each supercell. In every functional the cell is held at r²SCAN's lattice, and the host's sites and the distances between them are r²SCAN's. At each charge r²SCAN relaxed many starts in the small cell (sites, bonds made or broken, spins and random moves), and the best of those in the main cell. HSE06 then relaxed the best few at the charges that might be stable, with further starts where a carrier might settle on one atom. Charged cells have Kumagai and Oba's correction (Phys. Rev. B 89, 195205), by our own code, with the static permittivity. Band edges are the perfect crystal's in the same functional, a hybrid's from a coarse mesh plus r²SCAN's change to a fine one, and they aren't shifted to the measured gap. As a check of the size, r²SCAN's lowest structures were relaxed again in the large cell. There is no spin–orbit coupling, dispersion term or vibrational energy. Each run's spin is collinear and fixed. Open shells with no net spin were tried only on dangling bonds in a covalent crystal, or where some moments had turned over by themselves. Holes on separate anions were mostly tried only with parallel spins, so their net spin is undecided.", "known_error": "Against 60 measured levels of pairs, most of them in Si and none a deep one in an oxide, this method's HSE06 missed by 0.09 eV on average and by at most 0.42, so close levels or spins may be in the wrong order, and 14 of the 60 came out metastable or at or beyond a band's edge. Against 18 measured binding energies HSE06 missed by 0.21 eV on average and by at most 0.74, nearly always binding too strongly. Other functionals' values weren't checked against measurements. Levels in wide-gap oxides and nitrides are probably less sure, since they move with the share of exact exchange. The large cell moved about 95% of r²SCAN's levels and bindings by 0.09 eV or less, though it tends to move a layered host's further. Searching 61 defects again, with three times the random moves, found a lower state in HSE06 for 5 of them, by 0.2 to 0.5 eV, and at 7 of 183 stable charges.", "definitions": "The two parts are nearest neighbours of their kinds of site, and an interstitial lies beside its partner or on an atom beside it. A binding energy is the separate parts' energy less the pair's, so it's positive where they attract. At a fixed charge the parts share it in the cheapest way that their counted states allow, which may leave a hole (h⁺) or an electron (e⁻) to the crystal. At a given Fermi level each has its own stable charge, and electrons come and go at that level. A neutral defect is the lowest of its neutral state and its charged ones with their carriers given to the crystal, at the band's edge or self-trapped. Each charge has the lowest sites, shape and spin that were found for it, so a level may join states on unlike sites. Levels are thermodynamic. Stable charges, structures and unlabelled values are HSE06's. A level at or just beyond an edge is of a localised state, and may lie inside the real gap, above all where HSE06's is too narrow. Another functional's values are for the same charges, from its own valence band, and may lie outside its own gap. They're left out where no such state was obtained in it, or its lowest isn't counted. A state isn't counted if a carrier has over 30% of its weight spread on the far half of the atoms, so shallow, hydrogen-like levels are missing, and such a donor or acceptor shows as charged across the gap. Nor is one in which the host breaks down at an extreme charge, by joining its anions with more holes than the parts bring or by further atoms leaving their sites, though most that have a milder charge's shape do count, as do most pairs with v_O at +2. Such states weren't searched in full. A state's energy is its cell's less the perfect cell's, with its electrons exchanged at the valence band's top and no reservoir for its atoms. Its nearest atoms are in Å from its middle. An atom's moment is the spin in its share of the cell, which can be a neighbour's dangling bond's. A small v is a vacancy.", "notes_with_values_in_HSE06_unless_they_name_another_method": [], "band_gap_eV": {"HSE06": 2.42, "r2SCAN": 1.87}, "binding_energies": {"at_fixed_charge": [{"reaction": "Li_Zn(-1) + H_i(+1) → Li_Zn–H_i(0)", "binding_eV": {"HSE06": 0.77, "r2SCAN": 0.71, "r2SCAN_in_the_large_cell": 0.71}}, {"reaction": "Li_Zn(-1) + H_i(-1) → Li_Zn–H_i(-2)", "binding_eV": {"HSE06": -0.35, "r2SCAN": -0.33, "r2SCAN_in_the_large_cell": -0.33}}], "by_fermi_level_in_HSE06": [{"fermi_level": "the valence band's top", "reaction": "Li_Zn(-1) + H_i(+1) → Li_Zn–H_i(0)", "binding_eV": {"HSE06": 0.77}}, {"fermi_level": "mid-gap", "reaction": "Li_Zn(-1) + H_i(+1) → Li_Zn–H_i(0)", "binding_eV": {"HSE06": 0.77}}, {"fermi_level": "the conduction band's bottom", "reaction": "Li_Zn(-1) + H_i(-1) → Li_Zn–H_i(-2)", "binding_eV": {"HSE06": -0.35}}], "between_neutral_defects_in_HSE06": {"binding_eV": {"HSE06": 3.0}, "with_their_carriers_in_the_crystal": ["Li_Zn(-1)"]}}, "stable_charges_in_HSE06": [0, -2], "charge_transition_levels": [{"transition": "(0/-2)", "above_valence_band_eV": {"HSE06": 2.28, "r2SCAN": 1.82, "r2SCAN_in_the_large_cell": 1.83}, "below_conduction_band_in_HSE06_eV": 0.14}], "levels_of_metastable_charges_between": [{"transition": "(-1/-2)", "above_valence_band_eV": {"HSE06": 1.57, "r2SCAN": 1.19}, "below_conduction_band_in_HSE06_eV": 0.84}], "parts_alone": {"Li_Zn": {"stable_charges_in_HSE06": [-1], "charge_transition_levels": []}, "H_i": {"stable_charges_in_HSE06": [1, -1], "charge_transition_levels": [{"transition": "(+1/-1)", "above_valence_band_eV": {"HSE06": 1.71, "r2SCAN": 1.3, "r2SCAN_in_the_large_cell": 1.31}, "below_conduction_band_in_HSE06_eV": 0.7}], "levels_of_metastable_charges_between": [{"transition": "(+1/0)", "above_valence_band_eV": {"HSE06": 2.23, "r2SCAN": 1.77, "r2SCAN_in_the_large_cell": 1.77}, "below_conduction_band_in_HSE06_eV": 0.19}, {"transition": "(0/-1)", "above_valence_band_eV": {"HSE06": 1.2, "r2SCAN": 0.84, "r2SCAN_in_the_large_cell": 0.84}, "below_conduction_band_in_HSE06_eV": 1.22}]}}, "states": [{"method": "HSE06", "charge": 0, "stable_for_fermi_levels_eV": [0.0, 2.28], "net_spin_μB": 0, "structure": "One H lies between the sites, with 1 Se at 1.47 Å. One Li lies between the sites, with 1 H at 2.32 Å and 3 Se at 2.38 to 2.39 Å. A 4-fold site of Zn is empty, 1.27 Å from the H and 1.05 Å from the Li. Those two atoms are 2.32 Å apart.", "energy_eV": {"HSE06": 3098.581}, "of_which_Kumagai_Oba_correction_eV": 0, "nearest_atoms": ["H -0.69 -0.69 0.69", "Li 0.65 0.64 -0.65", "Se -1.54 -1.54 1.54", "Se 1.48 -1.43 -1.48", "Se 1.48 1.48 1.43", "Se -1.42 1.48 -1.48", "Zn -2.87 0.14 2.87", "Zn -2.87 -2.87 -0.14", "Zn 0.13 -2.87 2.87", "Zn 2.89 -0.03 -2.89", "Zn 2.89 2.89 0.03", "Zn -0.03 2.89 -2.89"], "next_state_found": {"method": "HSE06", "higher_by_eV": {"HSE06": 0.23}, "net_spin_μB": 0, "structure": "One Li lies on a 4-fold site of Zn, with 4 Se at 2.42 to 2.58 Å. One H lies between the sites, with 1 Se at 1.48 Å. Those two atoms are 3.75 Å apart. Of the host's other atoms, these have drawn apart: Se–Zn from 2.45 to 3.23 Å."}}, {"method": "HSE06", "charge": -1, "stable_for_fermi_levels_eV": null, "net_spin_μB": 1, "structure": "One H lies between the sites, with 1 Li at 2.21 Å, 3 Zn at 2.48 to 2.50 Å and 3 Se at 2.74 to 2.75 Å. One Li lies on a 4-fold site of Zn, with 1 H at 2.21 Å and 4 Se at 2.47 Å. Those two atoms are 2.21 Å apart. Its largest moments, in μB, are 0.67 on H.", "energy_eV": {"HSE06": 3101.56}, "of_which_Kumagai_Oba_correction_eV": 0.151}, {"method": "HSE06", "charge": -2, "stable_for_fermi_levels_eV": [2.28, 2.42], "net_spin_μB": 0, "structure": "One H lies between the sites, with 2 Zn at 1.76 Å. One Li lies on a 4-fold site of Zn, with 1 H at 2.28 Å and 4 Se at 2.47 to 2.56 Å. Those two atoms are 2.28 Å apart.", "energy_eV": {"HSE06": 3103.132}, "of_which_Kumagai_Oba_correction_eV": 0.54, "nearest_atoms": ["H 0.68 0.64 -0.64", "Li -0.68 -0.64 0.64", "Zn 1.65 1.69 0.39", "Zn 1.65 -0.39 -1.69", "Se 0.59 0.66 2.31", "Se 0.60 -2.31 -0.66", "Se -2.25 0.72 -0.72", "Se -2.18 -2.11 2.11", "Zn -0.84 2.11 -2.11", "Se 0.57 0.74 -3.60", "Se 3.64 0.68 -0.68", "Se 0.57 3.60 -0.74"]}], "search": {"charges_tried": [-4, -3, -2, -1, 0, 1, 2], "r2SCAN_relaxations_in_the_small_cell": 338, "r2SCAN_relaxations_in_the_main_cell": 25, "HSE06_relaxations": 8}, "host_crystal": {"lattice": "relaxed in r²SCAN", "primitive_cell_Å": ["2.8330 -2.8330 0.0000", "-2.8330 0.0000 -2.8330", "2.8330 2.8330 0.0000"], "atoms_Å": ["Zn 0.0000 0.0000 0.0000", "Se 1.4165 -1.4165 -1.4165"], "static_permittivity_in_r2SCAN_xx_yy_zz": [9.5, 9.5, 9.5], "supercells": {"small": {"atoms": 64, "nearest_image_Å": 11.3}, "main": {"atoms": 216, "nearest_image_Å": 17.0, "matrix": [[-3, 0, 3], [-3, 0, -3], [-3, -6, -3]], "k_point": [0.23, -0.23, -0.25]}, "large": {"atoms": 440, "nearest_image_Å": 23.7}}}, "run_times": ["search of many r²SCAN relaxations, four at a time, in the small cell, 11 runs (64 to 65 atoms): 786 to 2,148 s each on 16 vCPUs (AMD EPYC, Intel Xeon).", "r²SCAN relaxation, in the main cell: 73 s on 32 vCPUs (AMD EPYC).", "r²SCAN relaxation, in the main cell, 25 runs: 7 to 16 s each on one H100.", "HSE06 band edges, in the primitive cell (2 atoms): 11 s on 32 vCPUs (AMD EPYC).", "r²SCAN band edges, in the primitive cell, 2 runs (2 atoms): 5 to 31 s each on 32 vCPUs (AMD EPYC).", "HSE06 relaxation, in the main cell, 9 runs: 16 to 3,046 s each on one H100.", "r²SCAN relaxation, in the large cell, 3 runs: 13 to 20 s each on one H100."]}